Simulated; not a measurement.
{"formula": "SrCa(CO3)2", "space_group": "Pmc2_1", "property": "elastic stiffness", "method": {"name": "r²SCAN, from the stresses under strains of about 1% with the atoms relaxed, at 0 K", "program": "dft", "known_error": "In our tests of r²SCAN on semiconductors and insulators without moments, the bulk modulus was typically 6% from the measured one (167 crystals), and the shear modulus 4%, mostly too high (57)."}, "notes": ["The constants are the independent ones, in Voigt's notation, with x along a and y in the plane of a and b.", "The first three moduli are a polycrystal's, as Hill's means of Reuss's and Voigt's bounds, and they give the sound speeds and the Debye temperature. The hydrostatic bulk modulus is a single crystal's, in the limit of zero pressure. The minimum conductivity is Cahill's estimate of what vibrations alone would carry in the same solid fully disordered, at high temperature, and isn't the crystal's.", "An elastically stable crystal can still have unstable vibrations.", "The remaining notes are on the crystal's structure and ground state.", "The gap in r²SCAN is typically 20 to 30% too narrow, by our tests."], "structure": {"cell": {"a": 5.246, "b": 6.392, "c": 7.344}, "sites": [["Sr", "2a", 0, 0.1115, 0], ["Ca", "2b", 0.5, 0.4824, 0.2946], ["C", "2a", 0, 0.414, 0.5834], ["C", "2b", 0.5, 0.0384, 0.3222], ["O", "2a", 0, 0.2437, 0.6702], ["O", "2b", 0.5, 0.1503, 0.881], ["O", "4c", 0.211, 0.4922, 0.0409], ["O", "4c", 0.2884, 0.1373, 0.2967]], "relaxed_in": "r²SCAN", "starting_structure": "a calculated one from the Materials Project"}, "values": {"bulk_modulus_GPa": 76.5, "shear_modulus_GPa": 30.6, "young_modulus_GPa": 81.0, "poisson_ratio": 0.32, "elastically_stable": true, "elastic_constants_GPa": {"C11": 139, "C12": 26.7, "C13": 66.4, "C22": 154, "C23": 53.1, "C33": 104, "C44": 29.8, "C55": 32.6, "C66": 19.2}, "density_g_per_cm3": 3.34, "hydrostatic_bulk_modulus_GPa": 76.4, "bulk_modulus_bounds_GPa": [76.4, 76.5], "shear_modulus_bounds_GPa": [28.2, 33.0], "universal_anisotropy_index": 0.85, "bulk_over_shear_modulus": 2.5, "young_moduli_along_x_y_z_GPa": [96.2, 126, 61.1], "linear_compressibilities_along_x_y_z_per_TPa": [4.04, 4.1, 4.95], "longitudinal_sound_speed_km_per_s": 5.92, "transverse_sound_speed_km_per_s": 3.03, "mean_sound_speed_km_per_s": 3.39, "debye_temperature_K": 437, "minimum_lattice_thermal_conductivity_W_per_m_K": 1.2}, "ground_state": {"method": "r²SCAN", "program": "dft", "energy_above_hull_meV_per_atom": 3, "magnetic_order": "none"}, "run_times": {"this_property": ["r²SCAN relaxation in a fixed cell for the elastic constants, 5 runs (20 atoms, 72 k-points): from 29 s (1 step) to 6.2 min (9 steps) on 4 vCPUs (Intel Xeon), summing to 19 min.", "r²SCAN relaxation in a fixed cell for the elastic constants, 2 runs (20 atoms, 72 k-points, 8 steps): 36 to 57 s each on 16 vCPUs (AMD EPYC).", "Together these used 99 vCPU-minutes."]}}